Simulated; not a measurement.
{"formula": "MoF3", "space_group": "R-3c", "property": "a calculation that gave no result", "of": {"calculation": "magnetocrystalline anisotropy", "settings": {"functional": "r2SCAN", "self-consistent": false}}, "method": {"name": "magnetocrystalline anisotropy, for the crystal as relaxed in r²SCAN+U (U = 2.7 eV on Mo)", "program": "dft"}, "notes": ["The remaining notes are on the crystal's structure and ground state.", "The gap in r²SCAN+U may be too narrow, but a U on Mo or W can also open a gap in a crystal that is really a metal.", "r²SCAN+U can choose the wrong magnetic order, or give one to a crystal that really has none."], "structure": {"cell": {"a": 5.188, "c": 14.615}, "sites": [["Mo", "6b", 0, 0, 0], ["F", "18e", 0.3594, 0, 0.25]], "relaxed_in": "r²SCAN+U (U = 2.7 eV on Mo)", "starting_structure": "a measured one from the Crystallography Open Database"}, "ground_state": {"method": "r²SCAN+U", "program": "dft", "energy_above_hull_meV_per_atom": 0, "magnetic_order": "antiferromagnetic"}, "notes_on_the_results": {"notes": ["The anisotropy is not settled, since the spins' response to spin–orbit coupling could not be solved in second variation. Self-consistent runs, which don't need that response, weren't made."]}, "run_times": {"this_calculation": ["r²SCAN single point with force-theorem magnetic anisotropy, stopped by an error (8 atoms, 108 k-points, spin-polarised): 7 s on 16 vCPUs (AMD EPYC).", "r²SCAN single point (8 atoms, 108 k-points, spin-polarised): 7 s on 4 vCPUs (Intel Xeon).", "pymatgen, Ewald sums of magnetic dipoles: 1 s on 4 vCPUs (AMD EPYC).", "Together these used 2.4 vCPU-minutes."]}}